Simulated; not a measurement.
{"formula": "Nd10OSe14", "space_group": "I4_1/acd", "property": "relaxed structure and ground state", "method": {"name": "rev-vdW-DF2", "program": "VASP 6.6.1", "in_general": "The crystal is relaxed with density functional theory in VASP, a plane-wave PAW code, using rev-vdW-DF2, a nonlocal van der Waals functional, with spin. DFT starts from a learned potential's guess (PET-MAD or PET-OMat) where that lies near the starting structure, and from the starting structure too where the guess goes far. A few collinear magnetic orders are tried wherever a moment survives, and the relaxation keeps the starting symmetry unless such an order lowers it. All this is at 0 K, for perfectly ordered crystals, without zero-point energy, spin–orbit coupling or a Hubbard U. VASP gives the energies, forces and stresses, and our own optimiser moves the atoms and the cell, with the stress corrected for the finite cutoff.", "caveats": ["Holding 4f in the core can leave false steps in formation energy against La and Lu, which keep it in the valence. We haven't measured them in rev-vdW-DF2. A frozen 4f shell overstates the lanthanides' contraction. In our r²SCAN tests against measured cells, insulators' volumes were typically 2% too large with Pr or Nd and 1 to 2% too small with Dy to Tm, against 0.5% too large with Y, La or Lu.", "Our PAW files hold the 4f electrons of Nd in the core, as those of a trivalent ion, so its 4f moments and levels are left out unless a method treats that shell by name."]}, "notes": ["Nd is calculated as trivalent, with its 4f electrons held in the core, so their moment and levels are left out.", "Holding 4f in the core can leave false steps in formation energy against La and Lu, which keep it in the valence. We haven't measured them in rev-vdW-DF2. A frozen 4f shell overstates the lanthanides' contraction. In our r²SCAN tests against measured cells, insulators' volumes were typically 2% too large with Pr or Nd and 1 to 2% too small with Dy to Tm, against 0.5% too large with Y, La or Lu."], "structure": {"origin_choice": 2, "cell": {"a": 15.644, "c": 20.681}, "sites": [["Nd", "16f", 0.1327, 0.3827, 0.125], ["Nd", "32g", 0.004, 0.1212, 0.8096], ["Nd", "32g", 0.1309, 0.0265, 0.0475], ["O", "8a", 0, 0.25, 0.375], ["Se", "16e", 0.3562, 0, 0.25], ["Se", "32g", 0.0215, 0.1188, 0.5019], ["Se", "32g", 0.0391, 0.0705, 0.1716], ["Se", "32g", 0.1575, 0.0702, 0.9075]], "relaxed_in": "rev-vdW-DF2", "starting_structure": "a measured one from the Crystallography Open Database", "before_relaxation": {"space_group": "I4_1/acd", "origin_choice": 2, "cell": {"a": 15.598, "c": 20.629}, "sites": [["Nd", "16f", 0.1338, 0.3838, 0.125], ["Nd", "32g", 0.0046, 0.1208, 0.8093], ["Nd", "32g", 0.1296, 0.0269, 0.0474], ["O", "8a", 0, 0.25, 0.375], ["Se", "16e", 0.354, 0, 0.25], ["Se", "32g", 0.0225, 0.1188, 0.5024], ["Se", "32g", 0.0388, 0.0706, 0.1716], ["Se", "32g", 0.157, 0.0711, 0.9073]]}}, "values": {"volume_Å3_per_atom": 25.31, "density_g_per_cm3": 6.73, "formation_energy_eV_per_atom": -2.058, "band_gap_eV": 1.37, "least_direct_gap_eV": 1.4, "magnetic_order_without_4f_moments": "none"}, "measured": ["The calculation began from the structure of COD 1508489 (Weber et al., Crystals, 2012, doi:10.3390/cryst2031136)."], "notes_on_the_results": {"notes": ["Relaxed Nd₁₀OSe₁₄: space group I4_1/acd, 100 atoms in the primitive cell, 25.31 Å³ per atom, 6.73 g/cm³", "Neighbours: Nd1 has 8 Se at 2.95 to 3.17 Å. Nd2 has 1 O at 2.43 Å and 7 Se at 2.90 to 3.41 Å [1 more Se at 4.00 Å]. Nd3 has 8 Se (7 at 2.94 to 3.05 and 1 at 3.51 Å) and 1 Nd at 3.80 Å. O has 4 Nd at 2.43 Å. Se1 has 6 Nd (2 at 2.96, 2 at 3.15 and 2 at 3.17 Å). Se2 has 5 Nd at 2.90 to 3.41 Å. Se3 has 5 Nd at 2.95 to 3.10 Å. Se4 has 6 Nd at 2.99 to 3.51 Å.", "Formation energy: −2.058 eV per atom, from double hcp Nd (space group P6_3/mmc), O₂ molecules and trigonal Se (space group P3_121).", "Magnetism: no moments survive from a start with parallel spins. Nd's 4f moment is left out, since its 4f electrons are held in the core.", "Band gap (rev-vdW-DF2): 1.37 eV, indirect, from Γ to a point near k = (0, 0, 0.33). At their nearest, the two edges' k-points lie 0.10 Å⁻¹ apart. The least direct gap is 1.40 eV, at Γ. Here k is in the reciprocal axes of the conventional cell."]}, "run_times": {"this_calculation": ["The learned potential PET-OMat, first guess at the structure, which DFT may not use (100 atoms): 11 s on 4 vCPUs (AMD EPYC).", "VASP, rev-vdW-DF2 single point, 2 runs (100 atoms): 25 min (4 k-points, spin-polarised, light settings) and 40 min (2×2×2 k-mesh) on 32 vCPUs (AMD EPYC).", "The learned potential PET-OMat, finite-difference Hessian to precondition DFT's relaxation (100 atoms): 15 s on 4 vCPUs (AMD EPYC).", "VASP, rev-vdW-DF2 relaxation (100 atoms, 4 k-points, 3 steps): 70 min on 32 vCPUs (AMD EPYC).", "VASP, rev-vdW-DF2 single point with band energies (100 atoms, 4 k-points, bands at 39 k-points): 2.7 h on 32 vCPUs (AMD EPYC).", "Together these used 159 vCPU-hours."]}}